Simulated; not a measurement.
{"formula": "Mg3Ag3Sn", "space_group": "P6_3/m", "property": "plasma frequency and Fermi velocity", "method": {"name": "r²SCAN", "program": "The DFT code and BoltzTraP2 26.3.1", "known_error": "In our tests on 28 metals, its plasma frequencies missed the measured ones by 13% in the median and were mostly too high, most of all in the magnets Fe and FeSn, at 1.7 and 2.6 times the measured."}, "notes": ["BoltzTraP2 interpolated the bands from 616 irreducible k-points. The sums over the Fermi surface are at 300 K, without spin–orbit coupling. The plasma frequency is Drude's, unscreened. All electrons are taken to have one mean free path λ, which isn't calculated. Correlations that make electrons heavier are left out."], "values": {"plasma_frequency_eV": 4.87, "rms_fermi_velocity_1e5_m_per_s": 7.94, "resistivity_times_mean_free_path_1e-16_ohm_m2": 18.0, "lowest_plasma_frequency_eV": 4.76, "highest_plasma_frequency_eV": 5.08, "resistivity_times_mean_free_path_along_best_axis_1e-16_ohm_m2": 16.3, "resistivity_times_mean_free_path_along_worst_axis_1e-16_ohm_m2": 19.0}, "structure": {"cell": {"a": 8.115, "c": 4.786}, "sites": [["Mg", "6h", 0.4434, 0.0914, 0.25], ["Ag", "6h", 0.0446, 0.816, 0.25], ["Sn", "2c", "1/3", "2/3", 0.25]], "relaxed_in": "r²SCAN", "starting_structure": "a calculated one from the Alexandria database"}, "ground_state": {"method": "r²SCAN", "program": "dft", "energy_above_hull_meV_per_atom": 60, "magnetic_order": "none"}, "notes_on_the_results": {"notes": ["The plasma frequency is 4.76 eV in the ab plane and 5.08 along c, with a root mean square of 4.87. On their own k-mesh, these sums have 0.28 states per eV and atom at the Fermi level.", "The resistivity times λ is 19.0 × 10⁻¹⁶ Ω m² in the ab plane and 16.3 along c, with a harmonic mean of 18.0."]}, "run_times": {"this_property": ["r²SCAN single point with band energies, 7 runs (14 atoms, 200 k-points): from 8 s (bands at 48 k-points) to 35 s (bands at 616 k-points) on 16 vCPUs, summing to 1.9 min.", "BoltzTraP2, band interpolation and Boltzmann transport, 4 runs (14 atoms): from 13 s (8 bands, 48 irreducible k-points) to 18 s (8 bands, 616 irreducible k-points) on 4 vCPUs (AMD EPYC), summing to 60 s.", "Together these used 35 vCPU-minutes."]}}